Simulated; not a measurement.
{"formula": "NiCrN2", "space_group": "I-42d", "property": "band gap", "method": {"name": "HSE06, without phonons or spin–orbit coupling", "program": "dft", "known_error": "In our tests HSE06 and r²SCAN disagreed on which magnets are half-metals, as on Co₂MnSi and Co₂FeSi, and we have no test of one spin's gap against measurement."}, "notes": ["HSE06 exaggerates a metal's splitting of the spins, and can make a half-metal of one that really has no such gap, or no moments.", "The calculation keeps the crystal's symmetry, so it could miss a gap that needs orbitals or charges to order, or atoms to pair.", "The remaining notes are on the crystal's structure and ground state.", "r²SCAN can give a metal moments that are too large, or that the real one lacks, and can choose the wrong order."], "structure": {"cell": {"a": 4.354, "c": 8.671}, "sites": [["Ni", "4a", 0, 0, 0], ["Cr", "4b", 0, 0, 0.5], ["N", "8d", 0.2715, 0.25, 0.125]], "relaxed_in": "r²SCAN", "starting_structure": "a calculated one from the Alexandria database"}, "values": {"band_gap_eV": 0.0, "gap_of_one_spin_eV": 2.3}, "ground_state": {"method": "r²SCAN", "program": "dft", "energy_above_hull_meV_per_atom": 106, "band_gap_eV": 0.0, "magnetic_order": "ferrimagnetic"}, "notes_on_the_results": {"notes": ["It is a half-metal in HSE06: the spin of the positive moments has a gap of 2.30 eV, with the Fermi level about 1.5 eV above the gap's lower edge.", "In r²SCAN it is a half-metal too."]}, "run_times": {"this_property": ["HSE06 single point with band energies, 2 runs (8 atoms, 6×6×6 k-mesh, bands at 7 k-points, spin-polarised): 42 to 48 s each on 16 vCPUs (AMD EPYC).", "PBEsol+U single point, 6 runs (8 atoms, 32 k-points, spin-polarised): 6 to 9 s each on 4 vCPUs (AMD EPYC), summing to 46 s.", "PBEsol+U search for the lowest filling of the orbitals (8 atoms, 32 k-points, spin-polarised, light settings): 6 s on 4 vCPUs (AMD EPYC).", "Together these used 27 vCPU-minutes."]}}